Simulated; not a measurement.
{"formula": "MgSb2Te4", "space_group": "R-3m", "property": "orbital make-up of the electronic states", "method": {"name": "r²SCAN+rVV10, with Löwdin's projections of the states", "program": "our DFT code", "known_error": "In our tests on 61 crystals, our DFT code and VASP agreed within 0.05 eV on a centre and 1 point on a share nine times in ten, but another choice of orbitals often changes a share by 10 to 60% of itself, and typically moves a centre by 0.1 eV, or by 0.3 for an early metal's d and 0.7 for a metal's p."}, "notes": ["Our DFT code projects the states on free atoms' orbitals, made orthogonal by Löwdin's method, and our own script averages over energy, so counts and shares are approximate.", "A shell's centre is the mean energy of the middle 80% of its filled states, over all its element's atoms, and its marks are the means around their 10% and 90% points. Its count includes its share of the bonds, so a formally empty shell has one too.", "Energies are from the valence-band top, and states are counted down to −17 eV. A shell may have gaps between its marks, so its centre is a mean and needn't be a level. Weight in a distant band can pull a mark far out, and the centre too.", "The shares of the highest filled and the lowest empty state are means over any states that are degenerate with them. Those within 0.3 eV can differ, since a flatter band nearby can outweigh that state.", "The rest of the states lies in shells that aren't named, such as most elements' outer s, or in no orbital, as between the atoms. Most metals' empty p shells aren't projected on, so their neighbours' counts and shares take in part of that weight.", "These states are calculated without spin–orbit coupling, which would split Sb 5p and Te 5p, and could mix or swap the make-up of the band edges.", "The remaining notes are on the crystal's structure and ground state.", "The ground state's two gaps alone don't show whether spin–orbit coupling has inverted the bands.", "Without spin–orbit coupling, a narrow gap in r²SCAN+rVV10 of a compound of Sb, Te, Hg or Tl can be too wide as well as too narrow.", "With spin–orbit coupling a gap in r²SCAN+rVV10 is usually too narrow, unless the bands are inverted, so it needn't be nearer the real one than the gap without."], "values": {"filled_shells": {"Sb 5s": {"electrons_per_atom": 1.9, "centre_eV": -9.1, "lower_mark_eV": -12.6, "upper_mark_eV": -1.9}, "Sb 5p": {"electrons_per_atom": 2.7, "centre_eV": null, "lower_mark_eV": null, "upper_mark_eV": -2.2}, "Te 5s": {"electrons_per_atom": 1.9, "centre_eV": -11.32, "lower_mark_eV": -12.7, "upper_mark_eV": -7.6}, "Te 5p": {"electrons_per_atom": 4.5, "centre_eV": -2.82, "lower_mark_eV": -5.5, "upper_mark_eV": -1.0}}, "shares_within_0.3_eV_of_the_valence_band_top_percent": {"Te 5p": 75, "Sb 5s": 15, "Sb 5p": 5, "Te 5s": 1, "the rest": 3}, "shares_within_0.3_eV_of_the_conduction_band_bottom_percent": {"Sb 5p": 52, "Te 5p": 24, "Te 5s": 7, "Sb 5s": 1, "the rest": 16}, "shares_of_the_highest_filled_state_percent": {"Te 5p": 76, "Sb 5s": 18, "the rest": 6}, "shares_of_the_lowest_empty_state_percent": {"Sb 5p": 63, "Te 5s": 23, "Te 5p": 6, "the rest": 8}}, "structure": {"cell": {"a": 4.28, "c": 41.26}, "sites": [["Mg", "3a", 0, 0, 0], ["Sb", "6c", 0, 0, 0.4224], ["Te", "6c", 0, 0, 0.1295], ["Te", "6c", 0, 0, 0.2936]], "relaxed_in": "r²SCAN+rVV10", "starting_structure": "a calculated one from the Alexandria database"}, "ground_state": {"method": "r²SCAN+rVV10", "program": "our DFT code", "energy_above_hull_meV_per_atom": 14, "magnetic_order": "none"}, "notes_on_the_results": {"notes": ["Part of Sb 5p lies far down, among the s bands, which pull its lower mark down to −9.6 eV, and can pull its centre too, which comes out at −4.22 eV, so neither is given as a value."]}, "run_times": {"this_property": ["Our DFT code, r²SCAN+rVV10 single point with density of states (7 atoms, 8×8×8 k-mesh, 15×15×15 k-mesh for the density of states): 24 s on 16 vCPUs (AMD EPYC)."]}}